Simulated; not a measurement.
{"formula": "BaSr2Zn3", "space_group": "P4/mmm", "property": "optical response and colour of a metal", "method": {"name": "r²SCAN", "program": "dft", "known_error": "In our tests on 21 metals, its reflectance near 633 nm missed the measured one by 4 percentage points in the median, but by 19 to 28 in copper, TiN and AuAl₂, and in an earlier test by 38 in VN."}, "notes": ["The spectrum is that of independent particles, without local fields or spin–orbit coupling. The free electrons' damping isn't calculated, but taken as 0.1 eV. The transitions between bands are smeared by 0.1 eV, and their lifetimes, which would smooth peaks and dips, are left out.", "A reflectance is a flat surface's at normal incidence, and the colour is that of its mirror reflection in daylight. They and ε are means over polarisations. The film is free-standing and has that mean ε, and the sunlight is AM1.5G. The sphere is far smaller than the wavelength, and a value for a range is a mean over photon energy. The dip is the lowest clear local minimum from 390 to 750 nm, and its place is only rough.", "The lowest plasmon is taken as the first energy at which ε₁ rises through zero with an ε₂ under 2, or under 5 if that zero is sharp. The strongest peak of energy loss can lie far higher. Over 8 eV ε₁ often grazes zero, so the plasmon can be many eV wide, and another zero could have counted. Its energy hasn't been tested against measurement."], "values": {"unscreened_plasma_energy_of_free_electrons_eV": 4.46, "least_unscreened_plasma_energy_over_polarisations_eV": 4.02, "polarisation_of_plasmon_and_onset": "across c", "lowest_plasmon_eV": 9.02, "interband_onset_eV": null, "reflectance_percent": {"450 nm": 64, "550 nm": 60, "633 nm": 60, "650 nm": 60}, "permittivity_at_633_nm": {"ε1": -7.0, "ε2": 11}, "dip_in_reflectance": {"wavelength_nm": 530, "reflectance_percent": 60}, "interband_ε2": {"0.5 eV": 62, "0.75 eV": 46, "1 eV": 24, "1.25 eV": 14, "1.5 eV": 11, "2 eV": 11, "3 eV": 3.5, "5 eV": 3.6}, "plasmonic_quality_−ε1/ε2_at_633_nm": 0.64, "colour_CIELAB": {"L*": 82, "a*": 1, "b*": -2, "C*": 2}, "sunlight_absorbed_by_an_opaque_piece_percent": 32, "daylight_through_a_10_nm_film_percent": 39, "width_of_hyperbolic_range_eV": 0.0, "absorption_of_a_small_sphere_in_water_um2_per_um3": {"400 to 700 nm": 39, "700 to 1350 nm": 6.8}, "mean_interband_ε2_from_800_to_2500_nm": 29}, "structure": {"cell": {"a": 3.949, "c": 11.832}, "sites": [["Ba", "1a", 0, 0, 0], ["Sr", "2g", 0, 0, 0.3383], ["Zn", "1d", 0.5, 0.5, 0.5], ["Zn", "2h", 0.5, 0.5, 0.1811]], "relaxed_in": "r²SCAN", "starting_structure": "a calculated one from the Alexandria database"}, "ground_state": {"method": "r²SCAN", "program": "dft", "energy_above_hull_meV_per_atom": 41, "magnetic_order": "none"}, "notes_on_the_results": {"notes": ["The free electrons' plasma energy is 4.46 eV (4.7 across c and 4.0 along c). The plasmon is given for light polarised across c, where the crystal conducts best. With the transitions between bands, the lowest plasmon lies at 9.02 eV, where that polarisation's ε₁ rises through zero and ε₂, with the free electrons' part, is 0.59.", "Up to 8 eV, the mean ε₂ of the transitions between bands has a local peak of 5.3 at 3.8 eV. For light polarised across c, the ε₂ of the transitions between bands is already over 1 at 0.3 eV, the lowest energy that is looked at, so no onset is given. A clear window, in which it stays under 1 just above the plasmon, is looked for only where the plasmon lies under 5 eV.", "At 633 nm, depending on the polarisation, it reflects 61% across c and 58% along c, a contrast of 3 points.", "Between 0.5 and 5 eV, a small sphere of it in water absorbs with its most prominent peak at 3.10 eV, where its cross-section for each volume is 96 μm² per μm³ and ε is −2.9 + 3.3i for the polarisation that absorbs most. By 5 eV that cross-section has risen further, to 139. The sphere's plasmon needs ε₁ near −3.5 and a small ε₂."]}, "run_times": {"this_property": ["r²SCAN single point with independent-particle optics (6 atoms, 324 k-points, 162-point k-mesh for the optics, 102 bands, k·p interpolation between the k-points): 66 s on 4 vCPUs (AMD EPYC)."]}}